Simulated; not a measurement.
{"formula": "ZnInGaTeS3", "space_group": "P1", "property": "orbital make-up of the electronic states", "method": {"name": "r²SCAN+rVV10, with Löwdin's projections of the states", "program": "our DFT code", "known_error": "In our tests on 61 crystals, our DFT code and VASP agreed within 0.05 eV on a centre and 1 point on a share nine times in ten, but another choice of orbitals often changes a share by 10 to 60% of itself, and typically moves a centre by 0.1 eV, or by 0.3 for an early metal's d and 0.7 for a metal's p."}, "notes": ["Our DFT code projects the states on free atoms' orbitals, made orthogonal by Löwdin's method, and our own script averages over energy, so counts and shares are approximate.", "A shell's centre is the mean energy of the middle 80% of its filled states, over all its element's atoms, and its marks are the means around their 10% and 90% points. Its count includes its share of the bonds, so a formally empty shell has one too.", "In our tests against measurement (in arXiv:1505.05245 and arXiv:2007.11150), r²SCAN put the d states of Zn and Cd 1.6 to 3.2 eV too high.", "Energies are from the valence-band top, and states are counted down to −17 eV. A shell may have gaps between its marks, so its centre is a mean and needn't be a level. Weight in a distant band can pull a mark far out, and the centre too.", "The shares of the highest filled and the lowest empty state are means over any states that are degenerate with them. Those within 0.3 eV can differ, since a flatter band nearby can outweigh that state.", "The rest of the states lies in shells that aren't named, such as most elements' outer s, or in no orbital, as between the atoms. Most metals' empty p shells aren't projected on, so their neighbours' counts and shares take in part of that weight.", "These states are calculated without spin–orbit coupling, which would split In 5p and Te 5p.", "The remaining notes are on the crystal's structure and ground state.", "The gap in r²SCAN+rVV10 is typically 20 to 30% too narrow, by our tests."], "values": {"filled_shells": {"Zn 3d": {"electrons_per_atom": 10.0, "centre_eV": -6.42, "lower_mark_eV": -6.7, "upper_mark_eV": -5.7}, "In 5s": {"electrons_per_atom": 1.0, "centre_eV": -6.17, "lower_mark_eV": -12.5, "upper_mark_eV": -3.2}, "In 5p": {"electrons_per_atom": 1.6, "centre_eV": null, "lower_mark_eV": null, "upper_mark_eV": -1.4}, "Ga 4s": {"electrons_per_atom": 1.0, "centre_eV": -7.49, "lower_mark_eV": -13.2, "upper_mark_eV": -4.2}, "Ga 4p": {"electrons_per_atom": 1.8, "centre_eV": null, "lower_mark_eV": null, "upper_mark_eV": -1.7}, "Te 5s": {"electrons_per_atom": 1.7, "centre_eV": -10.35, "lower_mark_eV": -11.0, "upper_mark_eV": -5.6}, "Te 5p": {"electrons_per_atom": 4.4, "centre_eV": -1.81, "lower_mark_eV": -4.9, "upper_mark_eV": -0.3}, "S 3p": {"electrons_per_atom": 4.8, "centre_eV": -2.68, "lower_mark_eV": -5.7, "upper_mark_eV": -0.8}}, "shares_within_0.3_eV_of_the_valence_band_top_percent": {"Te 5p": 49, "S 3p": 41, "In 5p": 2, "Te 5s": 2, "Ga 4p": 1, "Zn 3d": 1, "the rest": 4}, "shares_within_0.3_eV_of_the_conduction_band_bottom_percent": {"In 5s": 30, "S 3p": 18, "Te 5p": 9, "Ga 4s": 5, "Te 5s": 3, "In 5p": 2, "Ga 4p": 1, "the rest": 32}, "shares_of_the_highest_filled_state_percent": {"S 3p": 46, "Te 5p": 45, "Te 5s": 2, "Zn 3d": 1, "In 5p": 1, "Ga 4p": 1, "the rest": 3}, "shares_of_the_lowest_empty_state_percent": {"In 5s": 30, "S 3p": 15, "Te 5p": 8, "Ga 4s": 6, "Te 5s": 4, "Ga 4p": 1, "In 5p": 1, "the rest": 36}}, "structure": {"cell": {"a": 5.664, "b": 5.676, "c": 6.558, "alpha": 113.24, "beta": 113.09, "gamma": 92.3}, "sites": [["Zn", "1a", 0, 0, 0], ["In", "1a", 0.4849, 0.5231, 0.0073], ["Ga", "1a", 0.2627, 0.7867, 0.5229], ["Te", "1a", 0.8796, 0.3762, 0.3075], ["S", "1a", 0.116, 0.1196, 0.7438], ["S", "1a", 0.3606, 0.9047, 0.2647], ["S", "1a", 0.6156, 0.6595, 0.743]], "relaxed_in": "r²SCAN+rVV10", "starting_structure": "a calculated one from the Open Quantum Materials Database"}, "ground_state": {"method": "r²SCAN+rVV10", "program": "our DFT code", "energy_above_hull_meV_per_atom": 49, "magnetic_order": "none"}, "notes_on_the_results": {"notes": ["Part of In 5p lies far down, among the s bands, which pull its lower mark down to −12.7 eV, and can pull its centre too, which comes out at −5.35 eV, so neither is given as a value.", "Part of Ga 4p lies far down, among the s bands, which pull its lower mark down to −12.6 eV, and can pull its centre too, which comes out at −5.82 eV, so neither is given as a value."]}, "run_times": {"this_property": ["Our DFT code, r²SCAN+rVV10 single point with density of states (7 atoms, 5×5×5 k-mesh, 11×11×11 k-mesh for the density of states): 84 s on 16 vCPUs (AMD EPYC)."]}}